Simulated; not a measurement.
{"formula": "Rb2CoF6", "space_group": "Fm-3m", "property": "lattice thermal conductivity", "of": {"temperature_K": 300}, "method": {"name": "the phonons' Boltzmann equation with three-phonon, four-phonon and isotope scattering but none by spins, and wave-like tunnelling between branches, on forces from r²SCAN+U", "program": "The DFT code, phono3py 4.13 and FourPhonon 1.3, with our own scripts for the force constants", "known_error": "In our test of r²SCAN near 300 K on 7 crystals with such strongly damped phonons, it was typically a factor of 1.4 from the measured value, and mostly too low. None of those was a metal or a magnet, or held hydrogen."}, "notes": ["The crystal is taken as perfectly ordered, and any mixing of its elements on one kind of site, as in a solid solution, would usually lower the conductivity, and greatly if their masses differ widely.", "The conductivity is a mean over directions, for the perfect lattice as it is at 0 K, whether or not that survives to this temperature.", "The force constants were fitted to the forces in 56 randomly displaced supercells, with Born charges found by perturbation theory with PBEsol+U, on the crystal as relaxed in that, with a U of 3.32 eV on Co.", "The strongest bonds set the cubic forces' share, which says little of a loosely held atom.", "The carriers' medians are weighted by the heat that each mode carries, and that of the free path needn't be the product of the other two. These medians follow whichever modes still carry the heat, so more scattering can raise them.", "Branches are counted from the lowest at each wavevector.", "The phonons' mesh has 1,331 wavevectors, and a listed mode's share of the heat is that of all its equivalent wavevectors together. The modes nearest Γ also stand for the longer waves that the mesh misses, so their shares, and those of the lowest frequencies, depend on the mesh. The four-phonon rates are sampled at random, so the lifetime and share of a mode that is scattered mostly that way can be far off.", "Tunnelling between branches is in the conductivity, and is left out of the shares of the heat and of the medians.", "The heat capacity and the diffusivity too are the vibrations' alone.", "Wavevectors q are in the reciprocal axes of the conventional cell.", "The remaining notes are on the crystal's structure and ground state.", "In our tests on five chlorides and bromides, the gap in r²SCAN with a U was up to 1.5 eV too narrow. We have tested no fluoride, whose gap may be several eV too narrow.", "r²SCAN+U can choose the wrong magnetic order, or give one to a crystal that really has none.", "With a U, an order of the d orbitals can distort a crystal far more than it really does."], "caution": "Some of these results are doubtful; see the notes after them.", "values": {"conductivity_W_per_m_K": 1.4, "isotopically_pure_conductivity_W_per_m_K": 1.4, "conductivity_in_100_nm_grains_W_per_m_K": 1.3, "frequency_below_which_heat_is_carried_in_100_nm_grains_cm-1": {"50%": 48, "90%": 88}, "percent_of_heat_by_the_lowest_three_branches_in_100_nm_grains": 79, "lattice_thermal_diffusivity_mm2_per_s": 0.69, "isochoric_heat_capacity_MJ_per_m3_K": 2.1, "heat_carriers": {"median_free_path_nm": 8.4, "median_speed_km_per_s": 1.6, "median_lifetime_ps": 4.8, "percent_of_heat_capacity_that_carries_half_the_heat": 2.7}, "frequency_below_which_heat_is_carried_cm-1": {"50%": 47, "90%": 86}, "percent_of_heat_by_frequency_cm-1": {"0 to 20": 13, "20 to 40": 24, "40 to 60": 32, "60 to 80": 17, "80 to 100": 7, "100 to 120": 2, "over 120": 4}, "percent_of_heat_by_branch": {"1": 24, "2": 25, "3": 32, "4": 2, "5": 5, "6": 5, "7 to 27": 7}, "modes_that_carry_the_most_heat": [{"branch": 3, "at": "q = (1/11, 1/11, 1/11)", "equivalent_wavevectors": 8, "frequency_cm-1": 19, "speed_km_per_s": 3.1, "lifetime_ps": 21, "percent_of_heat": 4.6}, {"branch": 3, "at": "q = (2/11, 0, 0)", "equivalent_wavevectors": 6, "frequency_cm-1": 21, "speed_km_per_s": 2.9, "lifetime_ps": 22, "percent_of_heat": 2.9}, {"branch": 3, "at": "q = (3/11, 1/11, 1/11)", "equivalent_wavevectors": 24, "frequency_cm-1": 35, "speed_km_per_s": 2.9, "lifetime_ps": 6.9, "percent_of_heat": 2.8}, {"branch": 3, "at": "q = (5/11, 3/11, 1/11)", "equivalent_wavevectors": 48, "frequency_cm-1": 60, "speed_km_per_s": 2.4, "lifetime_ps": 4.3, "percent_of_heat": 2.2}, {"branch": 3, "at": "q = (4/11, 2/11, 0)", "equivalent_wavevectors": 24, "frequency_cm-1": 47, "speed_km_per_s": 2.7, "lifetime_ps": 6.2, "percent_of_heat": 2.0}, {"branch": 1, "at": "q = (1/11, 1/11, 1/11)", "equivalent_wavevectors": 8, "frequency_cm-1": 10, "speed_km_per_s": 1.6, "lifetime_ps": 30, "percent_of_heat": 1.8}, {"branch": 2, "at": "q = (1/11, 1/11, 1/11)", "equivalent_wavevectors": 8, "frequency_cm-1": 10, "speed_km_per_s": 1.6, "lifetime_ps": 30, "percent_of_heat": 1.8}, {"branch": 3, "at": "q = (3/11, 3/11, 1/11)", "equivalent_wavevectors": 24, "frequency_cm-1": 46, "speed_km_per_s": 2.7, "lifetime_ps": 5.5, "percent_of_heat": 1.8}], "heat_capacity_weighted_anharmonic_linewidth_percent_of_frequency": 5.9, "that_linewidth_without_four_phonon_scattering_percent": 1.2, "cubic_forces_at_classical_thermal_displacements_percent_of_harmonic": 19, "four_phonon_percent_of_heat_carrying_phonons_scattering": 30, "tunnelling_percent_of_conductivity": 10}, "structure": {"cell": {"a": 8.422}, "sites": [["Rb", "8c", 0.25, 0.25, 0.25], ["Co", "4a", 0, 0, 0], ["F", "24e", 0.2125, 0, 0]], "relaxed_in": "r²SCAN+U (U = 2.3 eV on Co)", "starting_structure": "a calculated one from the Materials Project"}, "ground_state": {"method": "r²SCAN+U", "program": "dft", "energy_above_hull_meV_per_atom": 0, "magnetic_order": "ferromagnetic", "kind_of_order_is_decided_in_this_method": false}, "notes_on_the_results": {"notes": ["Those differ slightly, which adds to the error of any difference between the runs, and can by itself fail a check.", "The forces are those of the ferromagnetic state that was calculated, at 0 K. Its spins or orbitals then have less symmetry than the crystal, so the fit averages the force constants over their domains, and misses the harmonic forces by 5.9%. Heat that the spins carry is left out, and so is their scattering of phonons. That scattering would lower the lattice's part, above all where the spins are disordered. In our test at 300 K, MnF₂, MnO and MnTe, and NiO and Fe₂O₃ with a U, came out at 0.7 to 1.4 times their measured conductivities, but Cr₂O₃ at 3.4 times.", "The conductivity would be 104% higher without four-phonon scattering, and 2% lower in the relaxation-time approximation. The rise without four-phonon scattering is more than those collisions' share suggests, partly since it rests on modes with little other scattering, which are sampled coarsely.", "Our own correction for the longest sound waves, which phono3py's mesh samples poorly, gives 6% of the conductivity.", "The grains' walls are taken to scatter every phonon. The conductivity in grains includes 0.15 W/(m K) of tunnelling, which was calculated again with the walls' scattering added to the modes' widths.", "Tunnelling isn't calculated again for the mean values without four-phonon scattering and with one isotope of each element, but is held at 0.15 W/(m K).", "By the fitted force constants, the lowest optical mode at Γ is 86 cm⁻¹, with 100% of its kinetic energy on Rb; and the lowest mode of the waves that double the cell, at L, is 40 cm⁻¹, moving the atoms mostly across the wavevector, with 45% of its kinetic energy on Rb, 35% on F and 20% on Co. Under 40 cm⁻¹ the fit can be off by tens of cm⁻¹, and can hide a weak instability. A mode can be low because its atoms are heavy, so these shares needn't show which atom is held most loosely.", "At 300 K its phonons are strongly damped. Heat then also shifts their frequencies, which is left out, and can change the value by a third or more.", "A separate calculation of its harmonic spectrum, by frozen waves, found no imaginary mode at its own wavevectors.", "The remaining notes are on the crystal's structure and ground state.", "The crystal's relaxation began in space group I4/mmm with 9 atoms in the primitive cell, and ended within 0.03 Å of the higher symmetry of space group Fm-3m.", "The magnetic order is undecided, since the lowest states are too close to rank with confidence."]}, "run_times": {"this_property": ["Drawing of randomly displaced supercells: 1 s on 4 vCPUs (AMD EPYC).", "r²SCAN+U single point, 43 runs (spin-polarised): from 12 s (45 atoms, 4 k-points) to 1.7 min (45 atoms, 9 k-points) on 16 vCPUs (AMD EPYC), summing to 34 min.", "r²SCAN+U single point, 16 runs (spin-polarised): from 30 s to 1.9 min (both of those: 36 atoms, 4 k-points) on 4 vCPUs (AMD EPYC), summing to 16 min.", "r²SCAN+U single point (45 atoms, 4 k-points, spin-polarised): 7.6 min on 16 vCPUs (AMD EPYC).", "PBEsol+U single point (9 atoms, 4×4×4 k-mesh, spin-polarised): 6 s on 4 vCPUs (AMD EPYC).", "PBEsol+U search for the lowest filling of the orbitals, 2 runs (9 atoms, 16 k-points, spin-polarised, light settings): 4 to 35 s each on 4 vCPUs (AMD EPYC).", "PBEsol+U single point, 5 runs (9 atoms, spin-polarised): from 7 s (48 k-points, light settings) to 11 s (4×4×4 k-mesh) on 4 vCPUs (AMD EPYC), summing to 47 s.", "PBEsol+U relaxation (9 atoms, 4×4×4 k-mesh, spin-polarised, 6 steps): 23 s on 4 vCPUs (AMD EPYC).", "PBEsol+U relaxation (9 atoms, 294 k-points, spin-polarised, 2 steps): 13 s on 16 vCPUs (AMD EPYC).", "PBEsol+U single point with band energies, 2 runs (9 atoms, 294 k-points, spin-polarised): 10 s (bands at 58 k-points) and 32 s (bands at 136 k-points) on 16 vCPUs (AMD EPYC).", "PBEsol+U DFPT permittivity and Born charges with their ground state (9 atoms, 105 k-points, further k-points of its own for the field's response, spin-polarised): 95 s on 16 vCPUs (AMD EPYC).", "phono3py and FourPhonon, phonon Boltzmann transport with three-phonon scattering and randomly sampled four-phonon processes, after a fit of force constants to given forces (9 atoms, 1,331 three-phonon q-points): 57 s on 16 vCPUs (Intel Xeon).", "Together these used 13 vCPU-hours."]}}